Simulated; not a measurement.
{"formula": "Sr2Ir2Al3", "space_group": "C2/m", "property": "Mössbauer parameters", "of": {"nucleus": "193Ir"}, "method": {"name": "r²SCAN", "program": "dft", "known_error": "These runs use's own PAW data, which differ from the ground state's."}, "notes": ["Spin–orbit coupling is left out, which can move the gradients at and beside Ir. In our tests it moved some heavy elements' by next to nothing, and Bi's in Bi₂Se₃ by over half."], "structure": {"cell": {"a": 11.464, "b": 4.088, "c": 7.539, "beta": 120.26}, "sites": [["Sr", "4i", 0.3608, 0, 0.233], ["Ir", "4i", 0.3749, 0, 0.79], ["Al", "2a", 0, 0, 0], ["Al", "4i", 0.1615, 0, 0.4319]], "relaxed_in": "r²SCAN", "starting_structure": "a calculated one from the Alexandria database"}, "values": {"sites": {"Ir": {"isomer_shift_mm_per_s": 0.95, "quadrupole_splitting_mm_per_s": -4.39, "Vzz_1e21_V_per_m2": -27.2, "asymmetry": 0.53, "Vzz_axis": "towards a neighbouring Al"}}}, "ground_state": {"method": "r²SCAN", "program": "dft", "energy_above_hull_meV_per_atom": null, "magnetic_order": "none"}, "notes_on_the_results": {"notes": ["The parameters are for atoms at rest. Velocities are for the γ ray of 73 keV. The splitting has the sign of eQVzz, for the ground level's tabulated quadrupole moment Q of +751 mb (Stone, IAEA, INDC(NDS)-0833, 2021).", "By Löwdin's projections in the DFT code, Ir's d orbitals hold 8.25 electrons, and dxy + dx²−y² − (dxz + dyz)/2 − dz² is +0.09, with z along the axis of Vzz. These counts move charge from anions to cations, so they compare only between sites with like neighbours, and to about 0.03 electron. A positive imbalance makes Vzz more positive, but uneven p orbitals, which aren't counted, often outweigh it.", "The isomer shift is against Ir metal, from the density at the nucleus by a straight line that is fitted to the measured shifts of 7 sites. So few sites make the known error itself unsure, and five of them are complex ions, which we calculated in salts of our own choice.", "The remaining notes are on the crystal's structure and ground state.", "We don't give the energy above the hull, which is in doubt."]}, "run_times": {"this_property": ["r²SCAN single point with electric field gradients (7 atoms, 2,673 k-points): 93 s on 4 vCPUs (Intel Xeon).", "r²SCAN single point with electric field gradients on a coarser k-mesh as a check (7 atoms, 1,344 k-points): 2.3 min on 4 vCPUs (Intel Xeon).", "r²SCAN single point (7 atoms, 672 k-points): 9 s on 16 vCPUs (AMD EPYC).", "Together these used 18 vCPU-minutes."]}}